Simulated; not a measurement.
{"fragment": "NbF4", "formula": "NbF4", "face": "NbSi₂(10-12)", "about": "Part of a network of reactions for the thermal atomic layer deposition of NbSi2 on itself. The slab was cut from the crystal at rev-vdW-DF2's lattice (a = 4.810, c = 6.607 Å), and is 7.6 Å thick, with its lowest 52% of atoms held and Si outermost. In rev-vdW-DF2 it had the lowest surface energy, by only 1 to 3%, of 24 endings of 6 low-index faces that aren't polar, each in its smallest cell, at chemical potentials midway between those of the film's equilibria with its two neighbouring solids. In rev-vdW-DF2's tests of this slab with Cl, CO and an adatom, a finer k-mesh than the energies' moved an energy of adsorption by up to 0.006 eV (0.5%), a wider cell (where the site was the same) by 0.01 eV (1.0%), and more held layers by 0.03 eV (2.5%), where the percentages are of those energies' mean size.", "method": "Plane-wave PAW DFT. rev-vdW-DF2 made the structures and vibrations, from starts that learned potentials proposed, and r²SCAN+rVV10, optB88-vdW and RPBE are single points on those structures. optB88-vdW is close kin to rev-vdW-DF2, so their agreement shows little, and RPBE has no dispersion, so it binds large fragments too weakly. A star marks what is adsorbed. Each fragment is alone in its cell on a clean face, where a film that grows is crowded and rough. Energies are electronic, with no zero-point energy unless they say so. The slab is Nb27Si60, with its lowest 45 atoms held, in a cell of 1.53 nm² by 22.5 Å, with a dipole correction. Its k-mesh is 2×2 shifted for structures and 3×3 shifted for energies, which are extrapolated from a Gaussian smearing of 0.2 eV. Each energy had a search for lower electronic states. rev-vdW-DF2's also tested for a magnet, and the other methods have spin only where it found one. Free molecules and solids were relaxed in rev-vdW-DF2 too, in cells and meshes of their own, and each method has one cutoff for them and the slab. Atoms count as bonded within 1.22 times the sum of their covalent radii plus 0.1 Å, and hollows of different stacking aren't told apart. Wavenumbers are with the slab held still, so by the reduced mass the stretch of a bond to one of its atoms is too low, by up to about half where that atom is much the lighter.", "search": "The learned potential PET-MAD relaxed 64 starts, which were made by docking it at random sites. It then tried 32 changes to the lowest. Another learned potential relaxed 96 more starts. DFT relaxed 5 of the proposed structures.", "known_errors": ["Against 9 binding energies of H, O and small molecules on Ru, Rh and Ir, derived from measurements, the mean absolute error was 0.33 eV (29% of the mean size) in rev-vdW-DF2, 0.49 (43%) in r²SCAN+rVV10, 0.33 (29%) in optB88-vdW and 0.29 (25%) in RPBE. In rev-vdW-DF2, all of them were too strong. RPBE's error is mostly that of NH₃ and two alkanes, which it binds too weakly or not at all. In rev-vdW-DF2, 7 differences between them of over 0.2 eV (0.61 on average) were 25% off, and 100% had the right sign. So rev-vdW-DF2 missed our pass mark (0.2 eV and 25%, with differences under 50% off and 85% right in sign). Trends between faces are barely tested. No measured case had a halogen, a precursor or a large ligand, or was on Mo or a compound.", "In all 26 whole reactions that were checked against tabulated enthalpies (of metal halides, carbonyls and RuO₄), all four methods put the way from the gaseous precursor to the film too far uphill, by a mean 1.6 to 1.9 eV a molecule (47% to 57% of the mean size). Their spread doesn't show this error, and how it's shared among the steps is unknown.", "A random 75 early fragments were searched again, about three times as hard and from another seed. In rev-vdW-DF2 that found a state over 0.1 eV lower (3% of a mean formation energy) in 6 of them, by at most 0.8 eV. The larger ones among them had had about 50 to 65 starts on PET-MAD, where later ones have 112."], "first_starts_that_became_something_else_on_PET-MAD": {"NbF3* + F*": 4}, "adsorption_energy_eV": {"reaction": "NbF4(g) → NbF4*", "unpaired_electrons_in_the_gas": 1, "rev-vdW-DF2": -2.17, "r²SCAN+rVV10": -2.27, "optB88-vdW": -2.2, "RPBE": -1.26, "range": "1.01 eV, 51% of their mean size (0.10 eV without RPBE)", "signs": "agree"}, "formation_energy_eV": {"reaction": "Nb(solid) + 4 HF(g) → NbF4* + 2 H2(g)", "rev-vdW-DF2": -4.86, "r²SCAN+rVV10": -5.27, "optB88-vdW": -5.24, "RPBE": -4.17, "range": "1.10 eV, 23% of their mean size (0.41 eV without RPBE)", "signs": "agree"}, "desorption": {"about": "Whole, by detailed balance with an ideal gas, assuming that every collision sticks with no barrier, on 15 sites a nm². It may react sooner. The adsorbate's atoms vibrate harmonically on a rigid slab, with imaginary modes and those under 50 cm⁻¹ raised to that, which understates the entropy of what is loosely bound.", "°C": [200, 300, 400], "rev-vdW-DF2_zero_point_change_on_adsorbing_eV": 0.03, "free_energy_of_adsorption_at_10_Pa_eV": {"rev-vdW-DF2": [-0.8, -0.53, -0.26], "r²SCAN+rVV10": [-0.91, -0.64, -0.37], "optB88-vdW": [-0.83, -0.56, -0.29], "RPBE": [0.1, 0.37, 0.64]}, "log10_rate_constant_per_s": {"rev-vdW-DF2": [-4.8, -0.9, 1.7], "r²SCAN+rVV10": [-5.9, -1.9, 0.9], "optB88-vdW": [-5.1, -1.2, 1.5], "RPBE": [4.9, 7.0, 8.5], "range": [10.8, 8.9, 7.6], "range_without_RPBE": [1.1, 1.0, 0.8]}}, "in_rev-vdW-DF2": {"bonded": "Nb to 1 Nb and 2 Si; F to 1 Si", "bonds_to_the_slab_Å": {"Nb1–Nb(s)": [2.74], "Nb1–Si(s)": [2.91, 3.3], "F4–Si(s)": [1.72]}, "own_bonds_Å": {"Nb1–F2": 1.87, "Nb1–F3": 1.88, "Nb1–F4": 2.31, "Nb1–F5": 1.87}, "bader_charge_e": -0.65, "bader_charges_e": {"Nb1": 2.08, "F2": -0.63, "F3": -0.63, "F4": -0.85, "F5": -0.62}, "work_function_eV": {"clean": 4.98, "with_it": 5.22}, "d_band_centre_of_the_bonded_atoms_when_clean_eV": 0.64, "largest_move_of_a_slab_atom_Å": 0.09, "wavenumbers_cm-1": "34 64 71 113 131 137 160 177 231 234 272 469 620 652 664", "poses_and_their_eV_above_it_on_the_structures_mesh": [["Nb to 1 Nb and 2 Si; F to 1 Si", 0.0], ["Nb to 2 Nb and 3 Si; F to 1 Nb; F to 1 Si", 0.25], ["Nb to 2 Nb and 2 Si; F to 1 Si (×2); F to 1 Nb", 0.45]], "structure_Å": "Nb1 0.00 0.00 1.97; F2 1.53 0.90 2.59; F3 -0.85 -1.58 2.52; F4 1.65 -1.61 1.72; F5 -1.26 1.20 2.65; Nb(s) -0.19 0.31 -0.75; Si(s) 1.48 -1.54 0.00; Si(s) -2.48 -0.85 -0.04"}, "doubts": ["Some of these results are doubtful; see the notes after them."], "notes_on_the_results": {"doubts": ["In DFT 2 of its 5 starts didn't stay whole, and the lowest of those became NbF3* + F*, so this minimum may be a high and short-lived one, whose energy is no guide to how strongly the face binds it."]}, "run_times": ["a search for a fragment's poses with the learned potential PET-MAD (92 atoms): 255 s on 16 vCPUs (AMD EPYC).", "relaxations with a learned potential, and not DFT (92 atoms): 22 s on one shared H100.", "rev-vdW-DF2 relaxation of a slab, 6 runs (87 to 92 atoms): 33 to 195 s each on 16 vCPUs (AMD EPYC).", "rev-vdW-DF2 single point on a slab, with a search for lower electronic states, 3 runs (87 to 92 atoms): 16 to 179 s each on 16 vCPUs (AMD EPYC).", "r²SCAN+rVV10 single point on a slab, with a search for lower electronic states, 2 runs (87 to 92 atoms): 90 to 126 s each on 16 vCPUs (AMD EPYC).", "optB88-vdW single point on a slab, with a search for lower electronic states, 2 runs (87 to 92 atoms): 36 to 44 s each on 16 vCPUs (AMD EPYC).", "RPBE single point on a slab, with a search for lower electronic states, 2 runs (87 to 92 atoms): 27 to 31 s each on 16 vCPUs (AMD EPYC).", "rev-vdW-DF2 force constants of an adsorbate by finite differences in the DFT code (92 atoms): 376 s on 16 vCPUs (AMD EPYC)."]}